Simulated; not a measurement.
{"formula": "BaZn2(PO4)2", "space_group": "P2_1/c", "property": "point defect", "of": {"defect": "K on Ba's site"}, "method": {"name": "r²SCAN supercell at one k-point, searched from several starting structures in PBEsol, corrected for its size, and set against HSE06's band edges", "program": "VASP 6.6.1, with our DFT code for the band edges and the permittivity, and pydefect 0.10.1 for the correction", "known_error": "Twenty-four acceptors' levels were 0.26 eV from measured ones on average, and mostly too deep, and localised holes were up to 0.8 eV too deep; formation energies were 0.5 eV off for Schottky and Frenkel pairs, nearly all in halides, and a like calculation of neutral oxygen vacancies was 0.8 eV off."}, "notes": ["Charges from +1 to −1 were calculated, in a supercell of 104 atoms whose images lie 12.4 Å apart. There, at one mean-value k-point, away from Γ, VASP relaxed ten defect structures with PBEsol, and then, with r²SCAN, the best at each charge that the defect held. A relaxation stops, often at its first step in the second functional, once it is predicted to gain under 4 meV more in the first or 8 meV in the second, and that gain is counted. One that runs out of steps may have up to 50 meV left. The size correction (after Kumagai and Oba) uses a static permittivity of 6.7 to 7.2 by axis.", "The remaining notes are on the crystal's structure and ground state.", "The gap in r²SCAN is typically 20 to 30% too narrow, by our tests."], "caution": "Some of these results are doubtful; see the notes after them.", "structure": {"cell": {"a": 8.594, "b": 9.773, "c": 9.141, "beta": 91.41}, "sites": [["Ba", "4e", 0.2466, 0.0843, 0.1041], ["Zn", "4e", 0.085, 0.6814, 0.0586], ["Zn", "4e", 0.4271, 0.0745, 0.7102], ["P", "4e", 0.0578, 0.0888, 0.742], ["P", "4e", 0.4528, 0.7029, 0.0734], ["O", "4e", 0.0058, 0.0513, 0.3076], ["O", "4e", 0.045, 0.6328, 0.6294], ["O", "4e", 0.0521, 0.1921, 0.6159], ["O", "4e", 0.226, 0.0799, 0.8042], ["O", "4e", 0.297, 0.6528, 0.0096], ["O", "4e", 0.4216, 0.1933, 0.5443], ["O", "4e", 0.4446, 0.6462, 0.6237], ["O", "4e", 0.4947, 0.1111, 0.2962]], "relaxed_in": "r²SCAN", "starting_structure": "a measured one from the Crystallography Open Database"}, "values": {"host_band_gap_eV": 6.11, "stable_charges": [0, -1], "further_charges_may_be_stable": true, "transition_levels": [{"charges": "0/-1", "above_valence_band_eV": 1.63, "below_conduction_band_eV": 4.48, "kind": "hole localised at the defect"}], "formation_energy_with_fermi_level_at_valence_band_top_eV": {"0": 1.16, "-1": 2.79}, "formation_energy_with_fermi_level_in_mid_gap_eV": -0.27, "growth_for_these_energies": {"favours_the_defect": "most", "chemical_potentials_from_elements_at_0_K_eV": {"K": -3.48, "Ba": -7.21}, "in_equilibrium_with": ["O₂ gas at 1000 K and 1 bar", "solid BaZnP₂O₇ from the Materials Project", "solid K₂ZnP₂O₇ from the Materials Project", "solid KZn₄(PO₄)₃ from the Materials Project"]}, "unpaired_electrons": {"0": 1, "-1": 0}, "capture_of_a_carrier": {"charge_before": 0, "captures": "electron", "zero_phonon_line_eV": 4.48, "relaxation_energy_eV": 1.28, "mean_phonon_energy_meV": 75, "huang_rhys_factor": 17.0, "classical_barrier_to_nonradiative_capture_eV": 2.01, "emission_peak_if_radiative_eV": 3.2, "emission_width_at_300_K_eV": 0.77}}, "ground_state": {"method": "r²SCAN", "program": "our DFT code", "energy_above_hull_meV_per_atom": 0, "magnetic_order": "none"}, "notes_on_the_results": {"notes": ["Aligned by the mean electrostatic potential, HSE06's valence-band top lies 0.90 eV below r²SCAN's, and its conduction-band bottom 0.41 eV above r²SCAN's, whose gap is 4.81 eV with the supercell's settings. Unless it is said below, a deep level stays put while those edges move, so its depth changes by that edge's shift.", "At the level (0/−1) the hole is localised on a pair of O that were 2.49 Å apart. Its energy is taken from the orbital that it empties, in the distorted cell with that orbital filled, since r²SCAN would spread it out, and moves with the valence-band top from r²SCAN to HSE06. It isn't known whether the defect can turn positive, since no starting structure put a second hole into the first one's distortion.", "At a charge of −1, it has 8 O at 2.74 to 3.40 Å, where Ba had 8 O at 2.71 to 3.29 Å. At a charge of 0 the defect has the localised hole. It is shared by two O, which close from 2.49 to 2.30 Å and hold 57% and 29% of its orbital.", "At a charge of 0 the defect can capture an electron from the conduction-band bottom, which frees 4.48 eV. The atoms then move, by 3.5 amu^½ Å in mass-weighted distance, and give 1.28 eV to phonons, so the emission peaks at 3.20 eV. Of that relaxation, 0.38 eV is the correction for the cell's size, mostly for the ions' polarisation beyond it. The motion and its forces are only those within the cell. By the forces that set off that motion, the phonons' mean energy is 75 meV, and so the Huang–Rhys factor is 17. That makes the band 0.73 eV wide at half its height in the cold, and 0.77 eV at 300 K. The two states' parabolas cross 2.0 eV up, which is the classical barrier to capture without light. Any error in HSE06's gap passes into these energies. Stiff modes rule the phonons' mean energy, so the Huang–Rhys factor is a lower bound. In our tests in GaN, this method's emission peaks were 0.15 to 0.9 eV too low.", "By this method a hole also traps itself in the perfect crystal, by 0.96 eV, so no more than the rest of its depth binds it to the defect.", "With the Fermi level at the valence-band top, the formation energy is 3.25 eV at a charge of +1. By these runs that charge is never stable, and in a larger cell the defect may not keep it.", "O₂ is taken as no richer than at 1000 K and 1 bar, and all else is at 0 K. With the Fermi level less than 3.32 eV below the conduction-band bottom its energy is below zero, so it would form until it had pushed the Fermi level back.", "Only the nearest neighbours are listed, so longer bonds may be left out. HSE06 often makes so wide a gap too narrow, by a few tenths of an eV or, in the widest, by over 2 eV, so levels may lie further from one edge or both than is given, and one just inside the true gap may be missed. The edges' error also passes into the formation energies of charged states, and of those with a shallow or localised carrier."]}, "run_times": {"this_property": ["Our DFT code, r²SCAN single point (52 atoms, 16 k-points): 14 s on 16 vCPUs (AMD EPYC).", "Our DFT code, HSE06 single point (52 atoms, 8 k-points): 2.9 min on 32 vCPUs (AMD EPYC).", "Our DFT code, r²SCAN single point with band energies (52 atoms, 36 k-points, bands at 4 k-points): 22 s on 16 vCPUs (AMD EPYC).", "Our DFT code, r²SCAN DFPT Γ-point phonons, permittivity and Born charges with their ground state (52 atoms, 16 k-points, further k-points of its own for the field's response): 4.6 min on 16 vCPUs (AMD EPYC).", "pydefect, finite-size charge corrections, 20 runs: 2 to 3 s each on 4 vCPUs (AMD EPYC), summing to 48 s.", "Its runs, timed or not, include those on the perfect crystal, and any on an element, but not those behind its hull of competing phases."]}}